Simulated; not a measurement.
{"formula": "Sc2TeS2", "space_group": "Immm", "property": "point defect", "of": {"defect": "interstitial Sc"}, "method": {"name": "HSE06 supercell at one k-point, with the atoms held where r²SCAN+rVV10 left them after a search in PBEsol, and corrected for its size", "program": "VASP 6.6.1, with our DFT code for the band gap and the permittivities, our DFT code for the step to the valence-band top, and pydefect 0.10.1 for the correction", "known_error": "This sort of defect wasn't checked systematically, but donors' levels deeper than 0.1 eV were 0.3 eV from measured ones on average, and anion vacancies' 0.5 eV. Any check of this hybrid's levels against measurement, here or in the notes, used r²SCAN's step from the supercell's highest filled level to the valence-band top. None was repeated with the hybrid's own step, which is used here. That step is calculated in our DFT code, and is taken to be the same in VASP."}, "notes": ["Charges from +3 to +1 were calculated, in a supercell of 50 atoms whose images lie 10.9 Å apart. There, at one mean-value k-point, away from Γ, VASP relaxed nine defect structures with PBEsol, and then, with r²SCAN+rVV10, the best at each charge that the defect held. A relaxation stops, often at its first step in the second functional, once it is predicted to gain under 4 meV more in the first or 8 meV in the second, and that gain is counted. One that runs out of steps may have up to 50 meV left. The size correction (after Kumagai and Oba) uses a static permittivity of 17 to 24 by axis.", "Each charge's spin was chosen at a k-point that splits degenerate levels, and in PBEsol unless another came close there, so a higher one may be the true one. Only its likeliest places were calculated, so a lower one may have been missed. Only the nearest neighbours are listed, so longer bonds may be left out.", "The remaining notes are on the crystal's structure and ground state.", "Without spin–orbit coupling, a narrow gap in r²SCAN+rVV10 of a compound of Sb, Te, Hg or Tl can be too wide as well as too narrow."], "caution": "Some of these results are doubtful; see the notes after them.", "values": {"host_band_gap_eV": 1.53, "stable_charges": [3, 2, 1, 0], "further_charges_may_be_stable": true, "transition_levels": [{"charges": "+3/+2", "above_valence_band_eV": 0.86, "below_conduction_band_eV": 0.66}, {"charges": "+2/+1", "above_valence_band_eV": null, "below_conduction_band_eV": null}, {"charges": "+1/0", "above_valence_band_eV": null, "below_conduction_band_eV": null}]}, "structure": {"cell": {"a": 3.9, "b": 5.079, "c": 12.531}, "sites": [["Sc", "4i", 0, 0, 0.1707], ["Te", "2b", 0, 0.5, 0.5], ["S", "4j", 0.5, 0, 0.3044]], "relaxed_in": "r²SCAN+rVV10", "starting_structure": "a calculated one, made by putting other elements into a structure from the Materials Project or the Crystallography Open Database and relaxing it with the learned potential PET-OMat"}, "ground_state": {"method": "r²SCAN+rVV10", "program": "our DFT code", "energy_above_hull_meV_per_atom": 25, "magnetic_order": "none"}, "notes_on_the_results": {"notes": ["VASP then ran HSE06 on three of the defect's structures and on the perfect cell, with the atoms held. Those are the states that were stable in r²SCAN or might become so, with any other spin that lay lowest in PBEsol but that neither of the two could hold, and the hybrid hasn't tested any other charge. The valence-band top is the perfect cell's highest level, moved by HSE06's own step from its k-point to the true top, and the gap of 1.5 eV is HSE06's by our DFT code. These values leave out spin–orbit coupling, which narrows the ground state's gap by 0.08 eV. The step from the perfect cell's highest filled level to the valence-band top is 0.49 eV, by two HSE06 runs in our DFT code on r²SCAN+rVV10's structures: the perfect supercell at its one k-point, and the crystal's own cell on a k-mesh. Having only one k-point shifts that level, usually downwards through the exact exchange, and counting the step from it cancels that error.", "A carrier is widely spread in the hybrid. In so small a cell its exchange with itself and the size correction then make its level too deep, so that isn't settled.", "As the Fermi level rises through the gap, the defect's charge goes from +3 to +2, then +1, then 0. (+3/+2) lies 0.86 eV above the valence-band top and 0.66 eV below the conduction-band bottom. (+2/+1) isn't settled, and came out 1.27 eV above the valence-band top and 0.25 eV below the conduction-band bottom. (+1/0) is shallow: no supercell had that charge, and a hydrogen-like model with a calculated band mass of 0.64 free-electron masses binds it by roughly 0.025 eV. No negative state was found to be stable in the gap.", "Counting from the valence-band top, the study from r²SCAN+rVV10's energies, in the same gap, has (+3/+2) at 0.76 eV; (+2/+1) not settled; (+1/0) not settled. Not all of that study's levels are settled.", "At a charge of +3, it has 2 S at 2.54 Å and 4 Te at 2.98 Å. At a charge of +2, with one unpaired electron and 42% of the atoms' spin on one Sc, it has 2 S at 2.55 Å and 4 Te at 3.00 Å. At a charge of +1, it has 2 S at 2.54 Å and 4 Te at 3.01 Å.", "At a charge of +1 a carrier has a wide orbital, which in so small a cell gains up to 0.11 eV too much by exchange with itself, so it may be bound that much less.", "Where Sc has a partly filled d or f shell, its levels are less sure, since its structures and spins come from semilocal functionals, and a hybrid too can misplace such a shell. No run was made at a charge of 0, so a deeper state there isn't ruled out. No run was made at a negative charge, since the search stops where PBEsol shows no level of the defect's own for more electrons, so such a state isn't ruled out."]}, "run_times": {"this_property": ["Our DFT code, r²SCAN single point, 2 runs (5 atoms): 5 s (72 k-points) and 12 s (320 k-points) on 4 vCPUs (AMD EPYC).", "Our DFT code, r²SCAN single point with band energies, 3 runs (5 atoms, 72 k-points): from 7 s (bands at 12 k-points) to 46 s (bands at 109 k-points) on 4 vCPUs, summing to 61 s.", "Our DFT code, HSE06 single point with band energies (5 atoms, 144 k-points, bands at 6 k-points): 1.8 min on 16 vCPUs (Intel Xeon).", "Our DFT code, r²SCAN single point with band energies (5 atoms, 243 k-points, bands at 4 k-points): 4 s on 4 vCPUs (AMD EPYC 9R45).", "Our DFT code, r²SCAN DFPT Γ-point phonons, permittivity and Born charges with their ground state (5 atoms, 144 k-points, 576-point k-mesh for the density and further k-points of its own for the field's response): 1.9 min on 4 vCPUs (Intel Xeon Platinum 8375C).", "pydefect, finite-size charge corrections, 16 runs: 2 to 4 s each on 4 vCPUs, summing to 41 s.", "Our DFT code, HSE06 single point of the perfect supercell for the step to the valence-band top (50 atoms, 1 k-point): 30 s on 16 vCPUs (Intel Xeon).", "Our DFT code, HSE06 single point with band edges for the step to the valence-band top (5 atoms, 168 k-points): 23 s on 16 vCPUs (Intel Xeon).", "Its runs, timed or not, include those on the perfect crystal, and the semilocal search for the defect's structures."]}}